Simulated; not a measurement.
{"formula": "Zr4SnSe8", "space_group": "R-3m", "property": "relaxed structure and formation energy", "method": {"name": "r²SCAN+rVV10", "program": "dft"}, "notes": ["A learned potential took the relaxation's first steps, and DFT finished it. No distortion of lower symmetry was looked for, except any that an order of spins or orbitals brings, so the crystal may be unstable against one.", "The values with spin–orbit coupling rest on a further run, with no atom moved. All the others leave it out.", "The hull is built from a list of measured and predicted phases of these elements, in the same method. Most of those were relaxed by a learned potential and then loosely by DFT, which in a few left the potential's cell as it was.", "In our tests the cohesive energies of 22 transition metals missed by 0.4 eV per atom on average, and a compound carries its elements' errors in proportion.", "The states at the Fermi level are averaged over about 0.1 eV.", "A label such as Zr1 counts that element's sites, in the structure's order.", "The formation energy is relative to ω-Zr (lower in r²SCAN+rVV10 than its usual form), grey Sn and trigonal Se.", "Our list of phases has no other structure of this formula, so none was compared."], "values": {"formation_energy_eV_per_atom": -1.377, "energy_above_hull_meV_per_atom": 72, "cohesive_energy_eV_per_atom": 5.15, "band_gap_eV": 0.0, "states_at_fermi_level_per_eV_per_atom": 0.39, "unenhanced_sommerfeld_coefficient_mJ_per_K2_per_mol_of_atoms": 0.91, "density_g_per_cm3": 5.41, "volume_Å3_per_atom": 26.34, "magnetic_order": "none", "formation_energy_with_spin_orbit_eV_per_atom": -1.374, "band_gap_with_spin_orbit_eV": 0.0, "states_at_fermi_level_with_spin_orbit_per_eV_per_atom": 0.39, "dimensions_of_bonding": 3, "is_polar": false, "nearest_neighbours_Å": {"Zr–Se": 2.69, "Sn–Se": 2.88}, "neighbours": {"Zr1": "6 Se at 2.70 Å [ZrSe₆ octahedron]", "Zr2": "6 Se (2 at 2.69 and 4 at 2.73 Å) [ZrSe₆ octahedron]", "Sn": "6 Se at 2.88 Å [SnSe₆ octahedron, angles 83 to 97°]", "Se1": "3 Zr at 2.69 Å", "Se2": "3 Zr (1 at 2.70 and 2 at 2.73 Å) and 1 Sn at 2.88 Å"}, "shortest_distances_of_other_pairs_Å": {"Zr–Zr": 3.76}, "lowest_mixture_of_other_formulas": [{"formula": "ZrSe2", "space_group": "P-3m1", "share_of_atoms": 0.923, "formation_energy_eV_per_atom": -1.57, "structure_is_from": "the Materials Project"}, {"formula": "Sn", "share_of_atoms": 0.077}], "energy_above_that_mixture_meV_per_atom": 72}, "structure": {"cell": {"a": 7.516, "c": 21.001}, "sites": [["Zr", "3a", 0, 0, 0], ["Zr", "9e", 0.5, 0, 0], ["Sn", "3b", 0, 0, 0.5], ["Se", "6c", 0, 0, 0.2577], ["Se", "18h", 0.1649, 0.8351, 0.078]], "relaxed_in": "r²SCAN+rVV10", "before_relaxation": {"source": "a calculated one from the Alexandria database", "space_group": "R-3m", "cell": {"a": 7.543, "c": 21.678}, "sites": [["Zr", "3a", 0, 0, 0], ["Zr", "9e", 0.5, 0, 0], ["Sn", "3b", 0, 0, 0.5], ["Se", "6c", 0, 0, 0.2593], ["Se", "18h", 0.1651, 0.8349, 0.0766]]}}, "notes_on_the_results": {"notes": ["Through its 6 Se, Zr1 shares edges with 6 Zr, and corners with 6 Sn. Through its 6 Se, Zr2 shares edges with 6 Zr and 2 Sn. Through its 6 Se, Sn shares edges with 6 Zr, and corners with 6 Zr.", "No lower state came from starting with parallel or opposed spins."], "on_the_method": {"known_error": "On compounds with a large volume per atom in our tests, it missed measured formation enthalpies by 0.06 eV per atom and volumes by 1.7% on average. Its competing phases and elements may have used any of our builds. Put on one zero, their energies agreed within 0.13 meV per atom in nine of ten, but about one magnetic run in fifty ended in another state."}}, "run_times": {"relaxation_and_ground_state": ["The learned potential PET-MAD, first guess at the structure, which DFT may not use (13 atoms): 18 s on 4 vCPUs (AMD EPYC).", "r²SCAN+rVV10 single point, 2 runs (13 atoms): 10 s (100 k-points, light settings) and 16 s (3×3×3 k-mesh, spin-polarised) on 4 vCPUs.", "r²SCAN+rVV10 single point, 9 runs: from 6 s to 29 s (both of those: 13 atoms, 100 k-points, spin-polarised, light settings) on 16 vCPUs, summing to 2.0 min.", "r²SCAN+rVV10 relaxation (13 atoms, 5×5×5 k-mesh, 6 steps): 14 s on 16 vCPUs (AMD EPYC).", "r²SCAN+rVV10 single point with band energies (13 atoms, 162 k-points, bands at 90 k-points): 11 s on 16 vCPUs (AMD EPYC).", "r²SCAN+rVV10 single point with density of states (13 atoms, 4×4×4 k-mesh, 8×8×8 k-mesh for the density of states): 11 s on 16 vCPUs (AMD EPYC).", "r²SCAN+rVV10+SOC single point with density of states (13 atoms, 4×4×4 k-mesh, 8×8×8 k-mesh for the density of states): 31 s on 16 vCPUs (AMD EPYC).", "Together these used 53 vCPU-minutes."]}}